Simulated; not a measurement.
{"formula": "Li2O", "space_group": "P4_2/mnm", "property": "refractive index and optical absorption", "method": {"name": "r²SCAN by independent particles, moved to HSE06's gap, without excitons, local fields, phonons or spin–orbit coupling", "program": "dft", "known_error": "In our tests on 54 crystals with direct gaps over 1.2 eV, it missed the refractive index measured below the gap by 3% on average, while Abbe numbers were about a quarter too high, and absorption near the edge was often only half the measured."}, "notes": ["The onsets rest on HSE06's gap, which is too narrow in such oxides, and leave out excitons, which lower a real edge and so take back some of that error: little of it in MgO, and more than all of it in cubic Li₂O.", "The remaining notes are on the crystal's structure and ground state.", "The gap in r²SCAN is typically 20 to 30% too narrow, by our tests."], "structure": {"cell": {"a": 4.278, "c": 3.06}, "sites": [["Li", "4f", 0.3122, 0.3122, 0], ["O", "2a", 0, 0, 0]], "relaxed_in": "r²SCAN", "starting_structure": "a calculated one from the Open Quantum Materials Database"}, "values": {"refractive_index_at_long_wavelengths": 1.63, "electronic_permittivity": 2.64, "refractive_index_at_589_nm": 1.65, "refractive_index_at_589_nm_by_polarisation": {"across c": 1.69, "along c": 1.56}, "birefringence_at_long_wavelengths": 0.12, "birefringence_at_589_nm": 0.132, "abbe_number": 35, "onset_of_direct_absorption_at_1_per_μm_eV": 5.4, "onset_above_band_gap_eV": 0.19, "onset_of_direct_absorption_at_10_per_μm_eV": 5.96, "direct_absorption_at_589_nm_per_μm": 0, "efficiency_of_an_ideal_solar_cell_0.5_μm_thick_by_direct_absorption_percent": 0.0}, "measured": ["Measured on Li2O (Fm-3m): electronic permittivity 2.68 (infrared reflectivity).", "Measured on Li2O (cubic, Fm-3m): refractive index 1.644 (at 589 nm, 298 K).", "Measured on Li2O (Fm-3m): refractive index 1.644 (at 589 nm, handbook value).", "Measured on Li2O (antifluorite (C1), Fm-3m): refractive index 1.644 (at 589 nm)."], "ground_state": {"method": "r²SCAN", "program": "dft", "energy_above_hull_meV_per_atom": 73, "magnetic_order": "none"}, "notes_on_the_results": {"notes": ["Every transition is moved up by 0.97 eV, which makes the least direct gap 5.21 eV, as in HSE06. That is also its band gap.", "The transition across r²SCAN's least direct gap, at Γ, is weak: its Kane energy 2|p|²/m is 0.72 eV, as a mean over polarisations (0.00 across c and 2.2 along c). That is summed over the 2 transitions within about 0.03 eV of the lowest. The first transition at that point whose mean Kane energy is 1 eV or more lies 0.50 eV higher.", "Some polarisation reaches 1 per μm at 5.23 eV, and at 5.70 eV all of them do, a spread of 0.47 eV. By axis, it is first reached at 5.70 eV across c and 5.23 eV along c.", "Up to 12 eV, the mean ε₂, smoothed, has a peak of 5.6 at 8.0 eV.", "The remaining notes are on the crystal's structure and ground state.", "The crystal lies 73 meV per atom above another structure of this formula, a measured one (COD 4121514) in space group Fm-3m."]}, "run_times": {"this_property": ["HSE06 single point with band energies (6 atoms, 108 k-points, bands at 1 k-point): 7 s on 16 vCPUs (AMD EPYC).", "r²SCAN single point with independent-particle optics, 2 runs (6 atoms, 300 k-points): 4 s (1 k-point for the optics, 10 empty bands) and 12 s (15 empty bands) on 4 vCPUs (AMD EPYC).", "Together these used 2.9 vCPU-minutes."]}}